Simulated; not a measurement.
{"subject": "A step of wet etching: the Si–Si bond of SiH₃–SiH₃, attacked in water by H₂O₂ with H₃O⁺, as an oxidant, with 3 further water molecules", "context": "The cluster is a free molecule that stands for one site of silicon, with no lattice to hold it. The etchant is met in acid peroxide baths. Clusters and etchants are crossed systematically, so this needn't be a workable etch, and one step's rate isn't a film's etch rate.", "cluster_smiles": "[SiH3:1][SiH3:2]", "etchant_smiles": "[OH:3][OH:4].[OH3+]", "numbered_atoms": "1 is the centre, 2 leaves it, and 3 or an atom like it attacks, and parts from 4. Protons on N, O, S and halogens are free to move, so the names are of the starting forms.", "total_charge": 1, "method": {"search": "A learned potential (OrbMol-v2), with a correction for the solvent that we fitted to DFT, searched at random for the complexes, intermediates and saddles, with protons passing directly or by way of the other molecules. It kept only paths on which the named etchant breaks the named bond, though a water may bind the centre too, and which leave the cluster's other bonds whole. So an attack by another of the molecules, on another bond or on a capping group may be faster. Most of that search ran on a quicker network that we taught to copy the potential, which then refined the lowest. A further search sought only a 1,2-shift, in which the oxidant's O binds one end of the bond, and the other end moves on to it as the oxidant splits. All structures are closed shells, so no path by way of radicals, or of the solid's own electrons and holes, was searched.", "structures_and_vibrations": "B3LYP-D4 in PySCF, in a C-PCM continuum of water with SMD's radii (but at least 2 Å for metals), then converged the lowest candidates, followed each saddle downhill to both its ends by relaxations in short steps, and gave the vibrations, by differences of its forces. Its basis is def2-SVP on H to F, and def2-TZVP on heavier atoms without the main groups' f functions, with diffuse functions on N, chalcogens and halogens. Every structure, vibration and energy here is from DFT or beyond. ", "energies": "Final energies are single points by PySCF, in the def2-TZVPD basis with density fitting, in SMD's continuum of water at 25 °C, with SMD18's radii for Br and I and at least 2 Å for each metal. Elements past Kr have def2's scalar-relativistic core potentials, and there is no other relativity, no spin–orbit coupling and no counterpoise correction. The second continuum is C-PCM, with 1.2 times the van der Waals radii (1.32 Å for H, and at least 2.4 Å for metals) and no surface tensions. The values in a vacuum are on the same structures. There most ions with two or more negative charges don't bind their last electrons, which only the basis holds in. CCSD(T) is a composite estimate of its basis limit in a vacuum, with ωB97M-V's solvation energy added: Hartree–Fock in quadruple zeta, MP2's correlation extrapolated from triple and quadruple zeta (both by PySCF), and Psi4's DLPNO-CCSD(T) less its local MP2 in triple zeta, with its normal cut-offs, but for a tight one on pairs and looser ones on triples. The bases are jun-cc-pV(n+d)Z for H, B to F and Al to Cl, cc-pwCVnZ for the d block, and aug-cc-pwCVnZ less its highest diffuse shell for the heavier p block, with core potentials from Cu on. The d block's outer cores and the heavier p block's d shells are correlated, and other cores are frozen. On 14 small reactions of ours, the local approximation was 0.014 eV (0.6% of their mean size) from canonical CCSD(T) on average, and at most 0.04 eV (3%), and bound every complex a little too weakly.", "charges_and_bond_orders": "Charges, Wiberg's bond orders (both in intrinsic atomic orbitals) and frontier levels are ωB97M-V's in SMD. Atoms are numbered by their lines in that point's own structure, and angles are in degrees.", "free_energies": "A free energy adds to each method's energy the zero-point and thermal terms of a rigid rotor and harmonic oscillator, with Grimme's free-rotor entropy for soft modes, at 1 mol/L. Each state is the lowest arrangement that was found for it, with no symmetry number or entropy of conformers, so values are for one bond. Changes of conformer and of hydrogen bonds, the moves of protons away from an intermediate's centre or within the reactants' and products' complexes, and a metal's uptake of water are all taken to be fast.", "barriers_and_rates": "The barrier is the largest rise in free energy along the path, from the separate reactants, their complex, or any intermediate that is reached before that rise's top. B3LYP-D4, with estimated thermal terms, judges which minima off the path are so reached. But where such a minimum seemed deep enough to raise the barrier, and its way in lay within about 30 kJ/mol of that top, ωB97M-V at 25 °C settles it for all methods. Every method's barrier is along the path that is lowest by ωB97M-V, which needn't be its own lowest. Rates are Eyring's, with no tunnelling or recrossing. The continuum is that of pure water at 25 °C at every temperature, which is a rough stand-in for a hot or concentrated bath, and its own entropy is counted in the energy. Bringing molecules together costs a gas's entropy here, so a barrier from the separate reactants probably grows too fast with temperature, by roughly 15 kJ/mol in 100 K, and these rates give no reliable activation energy."}, "known_errors": "These calculations missed their check against measurements, in every method. On 31 measured rates of molecules in water, ωB97M-V's barriers are 13 kJ/mol (17%) off on average, which is over a hundredfold in rate. It orders 49 of 53 clearly different pairs of molecules' rates rightly, but its differences are about as far off as the measured ones are large. Against 19 etch rates of Si, Ge and their compounds, each taken as one site's barrier, it's 27 kJ/mol (30%) off, and orders only 16 of 21 clear pairs rightly, so it doesn't predict selectivities. Its 22 activation energies are 30 kJ/mol (51%) too low on average. No molecule tested an oxidation, fluoride's attack on Si, or any bond of Si or Ge but Si–O, and nothing tested HfO₂, ZrO₂, a low-k film or any III–V compound but AlN. For Si–Si and Si–H bonds, ωB97M-V's barriers are 4 kJ/mol (5%) off on average against five etch rates of silicon, in baths with no oxidant. In our oxidations by peroxides, ωB97M-V is on average 14 kJ/mol (about 12% of the barrier) above CCSD(T) at 100 highest saddles whose O–O is over 1.7 Å, by up to 49, but on average level with it at 292 shorter ones. So a barrier with a long O–O is probably too high, and its choice between two mechanisms with unlike O–O lengths is unreliable. The products' complex is the lowest oxidised form that was found, which may lie further steps beyond the last saddle. In our own tests, three new searches in place of the one, with an earlier and less thorough way of following them up, moved 102 barriers by 4 kJ/mol (6%) on average, 13 of them by over 10, and by at most 26. Converging and vibrating the structures again in a triple-zeta basis on every atom moved 21 smaller cases' barriers by 1.2 kJ/mol (1.4%) on average, and by at most 4. The forces leave out the grid's response. Adding it, on a finer grid, moved 34 structures' free energies by 0.3 kJ/mol on average (0.4% of a typical barrier), and by at most 3.", "separate_reactants": {"about": "The zero of every level is the cluster alone at 1 mol/L, and the etchant together with its waters at 1 mol/L, each in the continuum. That leaves out the coming together of H₂O₂ and H₃O⁺ from a dilute bath, whose free energy is +17 kJ/mol by ωB97M-V at 1 mol/L, from three waters round each. The etchant's waters are arranged as in a further search, for forms with fewer hydrogen bonds, whose softer vibrations lower the free energy. ", "cluster": {"centre": "Si1", "centre's_charge": 0.39, "centre's_neighbours": [{"atoms": "Si1–Si2", "group": "SiH₃, which leaves", "length_ang": 2.348, "bond_order": 1.01, "charge": 0.39}, {"atoms": "Si1–H3", "group": "H", "length_ang": 1.487, "bond_order": 0.96, "charge": -0.13, "angle_from_the_leaving_atom": 110}, {"atoms": "Si1–H4", "group": "H", "length_ang": 1.487, "bond_order": 0.96, "charge": -0.13, "angle_from_the_leaving_atom": 110}, {"atoms": "Si1–H5", "group": "H", "length_ang": 1.487, "bond_order": 0.96, "charge": -0.13, "angle_from_the_leaving_atom": 110}], "highest_filled_eV": -10.248, "lowest_empty_eV": 1.155}, "etchant_with_its_waters": {"molecules": "H₂O₂ + H₃O⁺ + 3 H₂O", "highest_filled_eV": -10.837, "imaginary_modes_counted_as_real_per_cm": ["13i"]}}, "mechanism": "oxidation in one step", "lowest_path_found": [{"point": "the reactants' complex", "molecules": "Si₂H₆ + H₂O₂ + H₃O⁺ + 3 H₂O", "free_energy_at_25_C_kJ_per_mol": {"ωB97M-V": 33.5, "PBE0-D3(BJ)": 28.4, "r²SCAN-D4": 32.3, "LC-ωPBE-D3(BJ)": 31.0, "CCSD(T)": 36.9, "ωB97M-V in C-PCM": 37.5}, "energy_without_thermal_terms_by_ωB97M-V_kJ_per_mol": -16.7, "centre": "Si1", "centre's_charge": 0.39, "centre's_neighbours": [{"atoms": "Si1–Si2", "group": "SiH₃, which leaves", "length_ang": 2.347, "bond_order": 1.01, "charge": 0.39}, {"atoms": "Si1–H9", "group": "H", "length_ang": 1.487, "bond_order": 0.96, "charge": -0.13, "angle_from_the_leaving_atom": 110}, {"atoms": "Si1–H10", "group": "H", "length_ang": 1.486, "bond_order": 0.97, "charge": -0.13, "angle_from_the_leaving_atom": 111}, {"atoms": "Si1–H11", "group": "H", "length_ang": 1.487, "bond_order": 0.96, "charge": -0.14, "angle_from_the_leaving_atom": 110}]}, {"point": "saddle 1", "what": "Between the two ends of its descents, Si1–O3 forms, Si2–O3 forms, Si1–Si2 breaks, O3–O4 breaks, H16 moves from O7 to O4 and H20 moves from O3 to O6.", "unstable_mode_per_cm": "471i", "that_mode_mostly_changes": ["O3–O4", "Si1–O3", "Si2–O3"], "free_energy_at_25_C_kJ_per_mol": {"ωB97M-V": 139.5, "PBE0-D3(BJ)": 129.1, "r²SCAN-D4": 102.8, "LC-ωPBE-D3(BJ)": 157.7, "CCSD(T)": 144.3, "ωB97M-V in C-PCM": 148.1}, "energy_without_thermal_terms_by_ωB97M-V_kJ_per_mol": 82.4, "centre": "Si1", "centre's_charge": 0.35, "centre's_neighbours": [{"atoms": "Si1–Si2", "group": "SiH₃(O), which leaves", "length_ang": 2.413, "bond_order": 0.83, "charge": 0.57}, {"atoms": "Si1–O3", "group": "O(O)(Si)", "length_ang": 2.681, "bond_order": 0.12, "charge": -0.51, "hydrogen_bonds_accepted": 1, "angle_from_the_leaving_atom": 44}, {"atoms": "Si1–H9", "group": "H", "length_ang": 1.487, "bond_order": 0.94, "charge": -0.15, "angle_from_the_leaving_atom": 124}, {"atoms": "Si1–H10", "group": "H", "length_ang": 1.491, "bond_order": 0.95, "charge": -0.14, "angle_from_the_leaving_atom": 105}, {"atoms": "Si1–H11", "group": "H", "length_ang": 1.491, "bond_order": 0.96, "charge": -0.13, "angle_from_the_leaving_atom": 104}], "other_changing_bonds": [{"atoms": "Si2–O3", "length_ang": 1.919, "bond_order": 0.35}, {"atoms": "O3–O4", "length_ang": 1.588, "bond_order": 0.82}, {"atoms": "O3–H20", "length_ang": 1.537, "bond_order": 0.19}, {"atoms": "O4–H16", "length_ang": 1.066, "bond_order": 0.58}, {"atoms": "O6–H20", "length_ang": 1.035, "bond_order": 0.64}, {"atoms": "O7–H16", "length_ang": 1.425, "bond_order": 0.25}]}, {"point": "the products' complex", "molecules": "Si₂H₆O + H₃O⁺ + 4 H₂O", "free_energy_at_25_C_kJ_per_mol": {"ωB97M-V": -481.7, "PBE0-D3(BJ)": -460.7, "r²SCAN-D4": -472.3, "LC-ωPBE-D3(BJ)": -471.8, "CCSD(T)": -487.8, "ωB97M-V in C-PCM": -487.8}, "energy_without_thermal_terms_by_ωB97M-V_kJ_per_mol": -537.5, "centre": "Si1", "centre's_charge": 1.02, "centre's_neighbours": [{"atoms": "Si1–Si2", "group": "SiH₃(O), which leaves", "length_ang": 3.108, "bond_order": 0, "charge": 1.02}, {"atoms": "Si1–O3", "group": "O(Si)", "length_ang": 1.662, "bond_order": 0.71, "charge": -1.01, "hydrogen_bonds_accepted": 1}, {"atoms": "Si1–H9", "group": "H", "length_ang": 1.482, "bond_order": 0.92, "charge": -0.17}, {"atoms": "Si1–H10", "group": "H", "length_ang": 1.482, "bond_order": 0.92, "charge": -0.17}, {"atoms": "Si1–H11", "group": "H", "length_ang": 1.478, "bond_order": 0.93, "charge": -0.16}], "imaginary_modes_counted_as_real_per_cm": ["14i"]}], "barrier": {"at_25_C_kJ_per_mol": {"ωB97M-V": 139.5, "PBE0-D3(BJ)": 129.1, "r²SCAN-D4": 102.8, "LC-ωPBE-D3(BJ)": 157.7, "CCSD(T)": 144.3, "ωB97M-V in C-PCM": 148.1}, "range_over_the_methods_kJ_per_mol": 54.9, "that_range_as_percent_of_ωB97M-V's_barrier": 39, "by_ωB97M-V_it_runs": "from the separate reactants to saddle 1", "its_parts_by_ωB97M-V_kJ_per_mol": {"energy_in_a_vacuum": 100.6, "the_continuum": -18.2, "zero_point_energy": 4.5, "thermal_enthalpy": -3.3, "minus_T_times_entropy": 56.0}, "the_same_rise_by_the_structures'_B3LYP-D4_kJ_per_mol": 133.9}, "rates": [{"celsius": 25, "barrier_by_ωB97M-V_kJ_per_mol": 139.5, "log10_of_the_rate_per_second_with_1_mol_per_L_of_etchant_with_its_parts_together": {"ωB97M-V": -11.6, "PBE0-D3(BJ)": -9.8, "r²SCAN-D4": -5.2, "LC-ωPBE-D3(BJ)": -14.8, "CCSD(T)": -12.5, "ωB97M-V in C-PCM": -13.2}}, {"celsius": 80, "barrier_by_ωB97M-V_kJ_per_mol": 149.9, "log10_of_the_rate_per_second_with_1_mol_per_L_of_etchant_with_its_parts_together": {"ωB97M-V": -9.3, "PBE0-D3(BJ)": -7.8, "r²SCAN-D4": -3.9, "LC-ωPBE-D3(BJ)": -12.0, "CCSD(T)": -10.0, "ωB97M-V in C-PCM": -10.6}}], "rival_saddles": [{"between_the_same_states_as": "saddle 1", "point": "saddle 2", "what": "Between the two ends of its descents, Si1–O3 forms, Si2–O3 forms, Si1–Si2 breaks, O3–O4 breaks, H15 moves from O3 to O7, H22 moves from O7 to O4 and H24 moves from O8 to O4.", "unstable_mode_per_cm": "621i", "that_mode_mostly_changes": ["O3–O4", "Si1–O3", "Si2–O3"], "free_energy_at_25_C_kJ_per_mol": {"ωB97M-V": 141.4, "PBE0-D3(BJ)": 122.6, "r²SCAN-D4": 87.0, "LC-ωPBE-D3(BJ)": 163.1, "CCSD(T)": 135.2, "ωB97M-V in C-PCM": 135.6}, "energy_without_thermal_terms_by_ωB97M-V_kJ_per_mol": 97.8, "centre": "Si1", "centre's_charge": 0.53, "centre's_neighbours": [{"atoms": "Si1–Si2", "group": "SiH₃, which leaves", "length_ang": 2.445, "bond_order": 0.77, "charge": 0.44}, {"atoms": "Si1–O3", "group": "OH(O)", "length_ang": 2.119, "bond_order": 0.28, "charge": -0.41, "hydrogen_bonds_accepted": 0, "angle_from_the_leaving_atom": 69}, {"atoms": "Si1–H9", "group": "H", "length_ang": 1.479, "bond_order": 0.95, "charge": -0.14, "angle_from_the_leaving_atom": 118}, {"atoms": "Si1–H10", "group": "H", "length_ang": 1.511, "bond_order": 0.85, "charge": -0.18, "angle_from_the_leaving_atom": 88}, {"atoms": "Si1–H11", "group": "H", "length_ang": 1.479, "bond_order": 0.95, "charge": -0.14, "angle_from_the_leaving_atom": 122}], "other_changing_bonds": [{"atoms": "Si2–O3", "length_ang": 2.595, "bond_order": 0.16}, {"atoms": "O3–O4", "length_ang": 1.671, "bond_order": 0.72}, {"atoms": "O3–H15", "length_ang": 1.053, "bond_order": 0.61}, {"atoms": "O4–H24", "length_ang": 1.057, "bond_order": 0.6}, {"atoms": "O7–H15", "length_ang": 1.481, "bond_order": 0.22}, {"atoms": "O8–H24", "length_ang": 1.453, "bond_order": 0.23}]}], "net_reaction": {"about": "That bond's reaction with the neutral reagent, between separate molecules in the continuum with no explicit water, each at 1 mol/L but for water, which is pure. The path's own products may differ from these, as by taking up water. Against eight measured equilibria, ωB97M-V's net reactions are 28 kJ/mol (109%) too favourable for the four in which HF replaces a borate's OH, and 6 (47%) off on average for the rest.", "smiles": "OO + [SiH3][SiH3] >> O + [SiH3]O[SiH3]", "free_energy_at_25_C_kJ_per_mol": {"ωB97M-V": -502.7, "PBE0-D3(BJ)": -475.6, "r²SCAN-D4": -489.2, "LC-ωPBE-D3(BJ)": -490.9, "CCSD(T)": -512.1, "ωB97M-V in C-PCM": -504.9}, "energy_without_thermal_terms_by_ωB97M-V_kJ_per_mol": -517.6}, "other_saddles_or_held_points": {"about": "These are the structures' own B3LYP-D4 energies, with no thermal terms, above the reactants' complex. None is on the paths above.", "list": [{"between": ["the products' complex", "an intermediate with the bond whole"], "is_a_saddle": true, "energy_kJ_per_mol": 113.1, "changing_bonds_ang": ["Si–Si 2.40", "Si–O 2.72", "Si–O 1.89", "O–O 1.57", "O–H 1.11", "O–H 1.35"]}]}, "starts_in_the_search": 14874, "doubts": ["Some of these results are doubtful; see the notes after them."], "series": ["Si–SiH₃, with H or SiH₃ on the centre, in which what changes is the number of SiH₃ groups on the centre", "Si–SiH₃, with H or OH on the centre, in which what changes is the number of OH groups on the centre", "Si–SiH₃, with H or F on the centre, in which what changes is the number of F groups on the centre", "MH₃–M′H₃, in which what changes is the elements M and M′", "Si–SiH₃, with H or NH₂ on the centre, in which what changes is the number of NH₂ groups on the centre", "SiH₃–SiH₃ with each etchant"], "structures_ang": {"the separate cluster": ["Si 0.959 0.636 -0.232", "Si -0.959 -0.636 0.233", "H 0.786 1.385 -1.506", "H 1.211 1.614 0.860", "H 2.148 -0.247 -0.360", "H -1.225 -1.594 -0.873", "H -0.777 -1.407 1.492", "H -2.143 0.249 0.387"], "the reactants' complex": ["Si 2.516 -1.567 -0.399", "Si 0.260 -2.168 -0.635", "O -1.859 0.218 2.993", "O -2.532 -0.508 1.953", "O -2.592 0.724 -0.527", "O 1.206 1.309 -2.355", "O 0.413 1.321 1.876", "O -0.423 2.037 -0.492", "H 3.243 -2.611 0.371", "H 3.168 -1.420 -1.726", "H 2.634 -0.279 0.336", "H 0.150 -3.515 -1.257", "H -0.461 -1.193 -1.493", "H -0.400 -2.210 0.696", "H -1.057 0.589 2.542", "H -2.099 -1.383 1.965", "H -1.311 1.502 -0.563", "H -2.558 0.021 -1.195", "H -2.584 0.255 0.342", "H 0.860 0.567 -2.878", "H 1.359 2.021 -2.998", "H 0.712 2.057 2.435", "H 1.166 0.707 1.839", "H 0.211 1.735 -1.234", "H -0.022 1.790 0.403"], "saddle 1": ["Si -2.509 1.379 -1.099", "Si -2.306 0.884 1.254", "O -0.525 0.688 0.567", "O 0.655 0.402 1.590", "O 0.663 -2.256 1.458", "O 0.076 -1.288 -0.939", "O 2.658 0.995 0.232", "O 2.262 -0.489 -2.077", "H -1.398 1.245 -2.079", "H -3.631 0.527 -1.587", "H -2.969 2.796 -1.140", "H -2.320 -0.509 1.784", "H -3.818 1.163 1.357", "H -1.841 1.902 2.238", "H 0.671 -0.604 1.669", "H 1.511 0.674 1.016", "H 1.493 -2.711 1.674", "H 2.124 -0.013 -2.912", "H -0.035 -2.737 1.934", "H -0.238 -0.437 -0.441", "H 0.928 -1.034 -1.437", "H 2.586 0.535 -0.638", "H 2.695 1.944 0.030", "H 2.931 -1.168 -2.270", "H 0.338 -1.889 -0.183"], "the products' complex": ["Si 0.939 -0.481 -2.202", "Si -0.823 -2.506 -0.635", "O -0.381 -1.098 -1.403", "O -2.339 0.933 -1.178", "O -0.488 -0.334 2.257", "O 2.132 0.131 1.507", "O 1.131 2.506 0.485", "O -1.265 1.760 1.009", "H 2.168 -0.794 -1.433", "H 1.027 -1.084 -3.553", "H 0.746 0.981 -2.301", "H 0.233 -2.898 0.326", "H -2.101 -2.242 0.057", "H -0.999 -3.577 -1.645", "H 1.326 2.604 -0.461", "H -1.775 0.154 -1.367", "H -0.575 -0.289 3.222", "H 0.480 -0.271 2.073", "H 2.787 0.235 2.216", "H 2.532 -0.500 0.886", "H -1.039 0.914 1.552", "H -1.738 1.454 0.153", "H 1.605 1.688 0.771", "H -3.238 0.584 -1.073", "H -0.345 2.133 0.739"], "saddle 2": ["Si 0.478 -1.681 -0.881", "Si -1.820 -2.347 -0.375", "O -0.352 -0.464 0.642", "O 0.286 0.704 1.652", "O 1.813 -0.841 3.014", "O -0.090 2.676 -1.894", "O -1.913 1.127 -0.558", "O 1.704 2.041 0.071", "H 1.528 -2.038 0.097", "H 0.518 -2.804 -1.892", "H 0.778 -0.474 -1.683", "H -2.391 -2.502 -1.739", "H -1.558 -3.683 0.222", "H -2.786 -1.615 0.471", "H -1.031 0.195 0.180", "H 0.891 0.090 2.217", "H 2.035 -1.614 2.468", "H 1.379 -1.206 3.803", "H 0.103 2.343 -2.786", "H -0.264 3.625 -2.009", "H 1.124 2.285 -0.694", "H -2.439 1.677 0.044", "H -1.329 1.751 -1.056", "H 0.910 1.245 0.992", "H 2.425 1.512 -0.305"]}, "notes_on_the_results": {"doubts": ["By PBE0-D3(BJ), r²SCAN-D4, CCSD(T) and ωB97M-V in C-PCM, saddle 2 is lower than saddle 1, so their own lowest path would cross that one."]}, "run_times": ["search by a learned potential (OrbMol-v2) plus a model of solvation, 3 runs (25 atoms): 390 to 948 s each on 32 vCPUs (AMD EPYC).", "convergence of saddles, with the descents to their ends, by B3LYP-D4 in C-PCM water, in PySCF, 5 runs (25 atoms): 333 to 806 s each on 8 vCPUs (AMD EPYC, Intel Xeon).", "relaxation of the lowest candidates by B3LYP-D4 in C-PCM water, in PySCF, 4 runs (25 atoms): 82 to 328 s each on 8 vCPUs (AMD EPYC).", "vibrations by B3LYP-D4 in C-PCM water, in PySCF, 6 runs (17 to 25 atoms): 222 to 804 s each on 16 vCPUs (AMD EPYC, Intel Xeon).", "def2-TZVPD single points in PySCF, in four functionals in SMD water, and in ωB97M-V also in C-PCM and a vacuum, 13 runs (3 to 25 atoms): 18 to 850 s each on 4 vCPUs (AMD EPYC, Intel Xeon).", "search by a learned potential (OrbMol-v2) plus a model of solvation, 4 runs (3 to 9 atoms): 10 to 188 s each on 4 vCPUs (AMD EPYC, Intel Xeon).", "relaxation of the lowest candidates by B3LYP-D4 in C-PCM water, in PySCF, 9 runs (3 to 17 atoms): 16 to 216 s each on 4 vCPUs (AMD EPYC).", "vibrations by B3LYP-D4 in C-PCM water, in PySCF, 4 runs (3 to 9 atoms): 7 to 81 s each on 4 vCPUs (AMD EPYC).", "search by a learned potential (OrbMol-v2) plus a model of solvation, 2 runs (17 atoms): 247 to 549 s each on 16 vCPUs (AMD EPYC, Intel Xeon)."]}